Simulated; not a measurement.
{"formula": "Cs2AgAmCl6", "space_group": "Fm-3m", "property": "magnetic ordering temperature, exchange couplings and magnons", "method": {"name": "r²SCAN+rVV10 fit to collinear orders' energies, with a classical Monte Carlo", "program": "The DFT code and UppASD 6.0.2", "known_error": "Our tests had too few crystals with such spins to give its error."}, "notes": ["These values belong to the calculated collinear order, which may well not be the real one, and another order would have others.", "The couplings are from the energies of collinear orders, with the relaxed crystal held. 8 runs were made, in cells of up to 40 atoms. The k-meshes have 16 to 36 points. The order's distortion, which is averaged out of the structure, is left out of these runs too. It lowers the calculated order, so the model can understate that order's stability and its ordering temperature.", "The Curie–Weiss temperature is much rougher than an ordering temperature, and can have the wrong sign where couplings compete.", "With the same couplings, quantum spins S would have mean-field and Curie–Weiss temperatures (S + 1)/S times as large as these classical ones.", "The remaining notes are on the crystal's structure and ground state.", "Nearly all the compounds of Am from which the hull is built are copies of like elements' compounds, so a missing competing phase is likelier than usual.", "A partly filled 5f shell has several states in r²SCAN, and a calculation can end in one that is up to 0.1 eV per atom above the lowest, with another gap and another ranking of the magnetic orders. In our tests against measurement, r²SCAN bound trivalent americium too weakly, by about 0.8 eV for each Am atom, and tetravalent by 0.4. So it can make americium divalent where it really isn't.", "The ground state's moments on americium are the spins alone, without the orbital moments that spin–orbit coupling brings. In trivalent americium, the usual kind, the orbital moment cancels the spin, so americium may really have no moment.", "r²SCAN puts the filled 5f levels of americium too high and the empty ones too low, so the real gap may be much wider than r²SCAN's, as it was by 1.5 to 2 eV in our tests of three dioxides.", "r²SCAN+rVV10 can choose the wrong magnetic order, or give one to a crystal that really has none."], "caution": "Some of these results are doubtful; see the notes after them.", "values": {"neel_temperature_K": null}, "structure": {"cell": {"a": 10.739}, "sites": [["Cs", "8c", 0.25, 0.25, 0.25], ["Ag", "4a", 0, 0, 0], ["Am", "4b", 0.5, 0.5, 0.5], ["Cl", "24e", 0.2498, 0, 0]], "relaxed_in": "r²SCAN+rVV10", "starting_structure": "a guess, made by putting other elements into another crystal's structure, with its cell estimated from like compounds, by learned potentials and a fit to DFT's volumes"}, "ground_state": {"method": "r²SCAN+rVV10", "program": "dft", "energy_above_hull_meV_per_atom": 2, "magnetic_order": "antiferromagnetic", "kind_of_order_is_decided_in_this_method": false}, "notes_on_the_results": {"notes": ["The fit is too poor for any of the figures below to be given as a value. Such a misfit comes from couplings of more than two spins, from orbitals that are filled differently in different orders, or from longer couplings than could be fitted.", "They are fitted to E = −Σ J e·e over pairs of unit vectors, so a positive J favours parallel spins. There is 1 coupling, out to 7.6 Å, which takes in those of longer bonds. The fit misses the energies by 4.8 meV per spin, where those energies span 13 meV per spin. The spins are Am 6.0 μB, by the orders' net moments. Spin–orbit coupling is left out, and the functional describes the f moments of Am badly, so what follows may be far from the truth.", "The chief couplings in meV, each with the first atom's number of such neighbours and how their spins lie: Am–Am +1.09 (12 at 7.59 Å, half opposed).", "All of one atom's couplings add up to: Am 0.00 meV. In such a sum each counts as positive where it favours this order. In the model, parallel spins lie 6.5 meV per spin below this order, with the structure held.", "Cooled in UppASD, the model ends in another collinear order, 6.5 meV per spin below this order. In that state the Am–Am pairs at 7.59 Å that are opposed in this order have a mean cosine of +1.00. The gain is under twice what the fit misses its own energies by, so it doesn't show which state is really lower.", "In a classical Monte Carlo (UppASD) the cooled state orders at 40 K, against 50 K in mean field. That state isn't the collinear order that was calculated. The Curie–Weiss temperature is +50 K for these classical spins.", "The remaining notes are on the crystal's structure and ground state.", "The magnetic order is undecided, since the lowest states are too close to rank with confidence. The spins lie 7.6 Å or more apart and hardly couple, so they would be paramagnetic at all but the lowest temperatures.", "A distortion to a lower symmetry strains the crystal by up to 1.0% and shifts atoms by up to 0.03 Å, which is averaged out in the structure that is given."]}, "run_times": {"this_property": ["r²SCAN+rVV10 single point, 8 runs (spin-polarised): from 32 s (20 atoms, 36 k-points) to 6.9 min (40 atoms, 16 k-points) on 16 vCPUs (Intel Xeon), summing to 16 min.", "UppASD, classical Heisenberg Monte Carlo temperature scan with the model's ground state (2 spins and 12 couplings per cell, supercells of some thousands of spins): 17 s on 16 vCPUs (Intel Xeon).", "Together these used 4.4 vCPU-hours."]}}